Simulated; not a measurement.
{"formula": "SrMgIn", "space_group": "C2/m", "property": "optical response and colour of a metal", "method": {"name": "r²SCAN", "program": "dft", "known_error": "In our tests on 21 metals, its reflectance near 633 nm missed the measured one by 4 percentage points in the median, but by 19 to 28 in copper, TiN and AuAl₂, and in an earlier test by 38 in VN."}, "notes": ["The spectrum is that of independent particles, without local fields or spin–orbit coupling. The free electrons' damping isn't calculated, but taken as 0.1 eV. The transitions between bands are smeared by 0.1 eV, and their lifetimes, which would smooth peaks and dips, are left out.", "A reflectance is a flat surface's at normal incidence, and the colour is that of its mirror reflection in daylight. They and ε are means over polarisations. The film is free-standing and has that mean ε, and the sunlight is AM1.5G. The sphere is far smaller than the wavelength, and a value for a range is a mean over photon energy.", "The lowest plasmon is taken as the first energy at which ε₁ rises through zero with an ε₂ under 2, or under 5 if that zero is sharp. The strongest peak of energy loss can lie far higher. Over 8 eV ε₁ often grazes zero, so the plasmon can be many eV wide, and another zero could have counted. Its energy hasn't been tested against measurement."], "caution": "The crystal's structure or ground state is in some doubt; see the notes after the results.", "values": {"unscreened_plasma_energy_of_free_electrons_eV": 3.39, "least_unscreened_plasma_energy_over_polarisations_eV": 2.67, "polarisation_of_plasmon_and_onset": "in the direction in which the crystal conducts best", "lowest_plasmon_eV": 10.51, "interband_onset_eV": null, "reflectance_percent": {"450 nm": 60, "550 nm": 58, "633 nm": 61, "650 nm": 61}, "permittivity_at_633_nm": {"ε1": -8.1, "ε2": 18}, "interband_ε2": {"0.5 eV": 36, "0.75 eV": 38, "1 eV": 24, "1.25 eV": 25, "1.5 eV": 30, "2 eV": 17, "3 eV": 8.8, "5 eV": 3.2}, "plasmonic_quality_−ε1/ε2_at_633_nm": 0.44, "colour_CIELAB": {"L*": 81, "a*": 2, "b*": 0, "C*": 2}, "sunlight_absorbed_by_an_opaque_piece_percent": 40, "daylight_through_a_10_nm_film_percent": 29, "width_of_hyperbolic_range_eV": 0.0, "absorption_of_a_small_sphere_in_water_um2_per_um3": {"400 to 700 nm": 20, "700 to 1350 nm": 4.8}, "mean_interband_ε2_from_800_to_2500_nm": 30}, "structure": {"cell": {"a": 11.975, "b": 5.058, "c": 8.227, "beta": 131.91}, "sites": [["Sr", "4i", 0.0507, 0, 0.3031], ["Mg", "4i", 0.3281, 0, 0.9043], ["In", "4i", 0.3402, 0, 0.294]], "relaxed_in": "r²SCAN", "starting_structure": "a calculated one from the Alexandria database"}, "ground_state": {"method": "r²SCAN", "program": "dft", "energy_above_hull_meV_per_atom": 39, "magnetic_order": "none"}, "notes_on_the_results": {"notes": ["The free electrons' plasma energy is 3.39 eV (3.7 along b, 3.7 at 59° from c and 2.7 at 18° from a). The plasmon is given for light polarised in the direction in which the crystal conducts best. With the transitions between bands, the lowest plasmon lies at 10.51 eV, where that polarisation's ε₁ rises through zero and ε₂, with the free electrons' part, is 0.22.", "Up to 8 eV, the mean ε₂ of the transitions between bands has local peaks of 41 at 0.6 eV and 32 at 1.6 eV. For light polarised in the direction in which the crystal conducts best, the ε₂ of the transitions between bands is already over 1 at 0.3 eV, the lowest energy that is looked at, so no onset is given. A clear window, in which it stays under 1 just above the plasmon, is looked for only where the plasmon lies under 5 eV.", "At 633 nm, by axis, ε is −13 + 23i at 61° from a, −8.9 + 20i at 19° from c and −2.3 + 13i along b. Depending on the polarisation, the reflectance runs from 50 to 67%, a contrast of 17 points.", "The absorption of a small sphere of it in water has no strong, clear peak between 0.5 and 5 eV, but rises to 146 μm² per μm³ by 5 eV. The sphere's plasmon needs ε₁ near −3.5 and a small ε₂.", "From 0.46 eV to 1.63 eV, ε₁ is negative for one polarisation and positive for another. But to count as hyperbolic it has to be larger in size than ε₂ in both, and no such range is 0.05 eV wide. Within that stretch it comes nearest at 0.92 eV, where ε is −22 + 37i at 66° from a and 11 + 15i at 24° from c.", "The remaining notes are on the crystal's structure and ground state.", "The crystal lies 39 meV per atom above another structure of this formula, one built by analogy with a form of SrMgPt, in space group P4/nmm."]}, "run_times": {"this_property": ["r²SCAN single point with independent-particle optics (6 atoms, 360 k-points, 95 bands, k·p interpolation between the k-points): 2.5 min on 4 vCPUs (Intel Xeon)."]}}